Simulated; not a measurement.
{"formula": "La6AsSe3S2", "space_group": "C2/m", "property": "orbital make-up of the electronic states", "method": {"name": "r²SCAN+rVV10, with Löwdin's projections of the states", "program": "our DFT code", "known_error": "In our tests on 61 crystals, our DFT code and VASP agreed within 0.05 eV on a centre and 1 point on a share nine times in ten, but another choice of orbitals often changes a share by 10 to 60% of itself, and typically moves a centre by 0.1 eV, or by 0.3 for an early metal's d and 0.7 for a metal's p."}, "notes": ["Our DFT code projects the states on free atoms' orbitals, made orthogonal by Löwdin's method, and our own script averages over energy, so counts and shares are approximate.", "A shell's centre is the mean energy of the middle 80% of its filled states, over all its element's atoms, and its marks are the means around their 10% and 90% points. Its count includes its share of the bonds, so a formally empty shell has one too.", "Energies are from the Fermi level, and states are counted down to −12 eV, or −17 for La 5d, As 4s, As 4p, Se 4p and S 3p. A shell may have gaps between its marks, so its centre is a mean and needn't be a level. Weight in a distant band can pull a mark far out, and the centre too.", "Densities of states are of both spins, and are converged to about 5%, except beside narrow peaks and in dips. Those at the Fermi level are averaged over about 0.1 eV, so beside a steep edge they take in its tail.", "The rest of the states lies in shells that aren't named, such as most elements' outer s, or in no orbital, as between the atoms. Most metals' empty p shells aren't projected on, so their neighbours' counts and shares take in part of that weight.", "The d shell of La is wide enough to take in part of the neighbours' states, so its weight in the filled states and at the Fermi level can be too high.", "The f shell of La is empty in the free atom, so its count is mixed in from other states, and its weight in the filled states and at the Fermi level depends much on the projection.", "These states are calculated without spin–orbit coupling, which would split Se 4p."], "values": {"filled_shells": {"La 5d": {"electrons_per_atom": 2.1, "centre_eV": null, "lower_mark_eV": null, "upper_mark_eV": -0.3}, "La 4f": {"electrons_per_atom": 0.2, "centre_eV": -2.38, "lower_mark_eV": -4.8, "upper_mark_eV": -0.1}, "As 4s": {"electrons_per_atom": 1.4, "centre_eV": -10.68, "lower_mark_eV": -10.7, "upper_mark_eV": -10.6}, "As 4p": {"electrons_per_atom": 3.7, "centre_eV": -2.72, "lower_mark_eV": -3.6, "upper_mark_eV": -2.4}, "Se 4p": {"electrons_per_atom": 4.5, "centre_eV": -4.29, "lower_mark_eV": -5.2, "upper_mark_eV": -3.6}, "S 3p": {"electrons_per_atom": 4.5, "centre_eV": -4.71, "lower_mark_eV": -5.4, "upper_mark_eV": -3.9}}, "states_at_the_fermi_level_per_eV_per_atom": 0.5, "mean_states_per_eV_per_atom_in_ranges_from_the_fermi_level": {"−1.5 to 0 eV": 0.27, "−0.3 to 0 eV": 0.41, "0 to 0.3 eV": 0.55, "0 to 1.5 eV": 1.0}, "shares_at_the_fermi_level_percent": {"La 5d": 72, "La 4f": 16, "Se 4p": 3, "S 3p": 2, "As 4p": 1, "the rest": 5}, "states_at_the_fermi_level_per_eV_per_atom_of_its_element": {"La 5d": 0.73, "La 4f": 0.16, "As 4s": 0.002, "As 4p": 0.072, "Se 4p": 0.067, "S 3p": 0.048}}, "structure": {"cell": {"a": 18.612, "b": 4.257, "c": 8.539, "beta": 103.81}, "sites": [["La", "4i", 0.1653, 0, 0.0934], ["La", "4i", 0.1706, 0, 0.5737], ["La", "4i", 0.4957, 0, 0.7532], ["As", "2a", 0, 0, 0], ["Se", "2c", 0, 0, 0.5], ["Se", "4i", 0.3344, 0, 0.168], ["S", "4i", 0.3328, 0, 0.6663]], "relaxed_in": "r²SCAN+rVV10", "starting_structure": "a calculated one from the Alexandria database"}, "ground_state": {"method": "r²SCAN+rVV10", "program": "our DFT code", "energy_above_hull_meV_per_atom": 6, "magnetic_order": "none"}, "notes_on_the_results": {"notes": ["Part of La 5d lies far down, among the s bands, which pull its lower mark down to −9.2 eV, and can pull its centre too, which comes out at −3.26 eV, so neither is given as a value.", "Within 1.5 eV of the Fermi level the density of states, per eV and atom and averaged over about 0.1 eV, is highest (3.62) at the upper end of that range. Within 1.5 eV of the Fermi level it is lowest (0.073) at the lower end of that range."]}, "run_times": {"this_property": ["Our DFT code, r²SCAN+rVV10 single point with density of states (12 atoms, 405 k-points, 2,048-point k-mesh for the density of states): 2.2 min on 16 vCPUs (AMD EPYC)."]}}